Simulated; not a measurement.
{"formula": "LaCuO2", "space_group": "R-3m", "property": "point defect", "of": {"defect": "O vacancy"}, "method": {"name": "r²SCAN supercell at one k-point, searched from several starting structures in PBEsol, corrected for its size, and set against HSE06's band edges", "program": "VASP 6.6.1, with our DFT code for the band edges and the permittivity, and pydefect 0.10.1 for the correction", "known_error": "Seven anion vacancies' levels were 0.6 eV from measured ones on average; formation energies were 0.5 eV off for Schottky and Frenkel pairs, nearly all in halides, and a like calculation of neutral oxygen vacancies was 0.8 eV off."}, "notes": ["Charges from +2 to 0 were calculated, in a supercell of 48 atoms whose images lie 9.8 Å apart. There, at one mean-value k-point, away from Γ, VASP relaxed six defect structures with PBEsol, and then, with r²SCAN, the best at each charge that the defect held. A relaxation stops, often at its first step in the second functional, once it is predicted to gain under 4 meV more in the first or 8 meV in the second, and that gain is counted. One that runs out of steps may have up to 50 meV left. The size correction (after Kumagai and Oba) uses a static permittivity of 8.3 to 14.2 by axis.", "O₂ is taken as no richer than at 1000 K and 1 bar, and all else is at 0 K.", "The remaining notes are on the crystal's structure and ground state.", "r²SCAN binds monovalent Cu in oxides too weakly against divalent Cu and the metal, by about 0.1 eV for each Cu atom in our test against measurement. So it makes Cu₂O unstable against CuO and Cu, though the real one is stable.", "r²SCAN puts Cu's and Ag's filled d levels too high, so such a compound's gap is typically 0.8 to 1.5 eV too narrow, and can close."], "caution": "Some of these results are doubtful; see the notes after them.", "structure": {"cell": {"a": 3.853, "c": 16.889}, "sites": [["La", "3a", 0, 0, 0], ["Cu", "3b", 0, 0, 0.5], ["O", "6c", 0, 0, 0.3937]], "relaxed_in": "r²SCAN", "starting_structure": "a measured one from the Crystallography Open Database"}, "values": {"host_band_gap_eV": 3.87, "stable_charges": [2, 1, 0], "further_charges_may_be_stable": true, "transition_levels": [{"charges": "+2/+1", "above_valence_band_eV": 1.53, "below_conduction_band_eV": 2.33}, {"charges": "+1/0", "above_valence_band_eV": 1.9, "below_conduction_band_eV": 1.96}], "formation_energy_with_fermi_level_at_valence_band_top_eV": {"+2": 0.26, "+1": 1.79, "0": 3.7}, "formation_energy_with_fermi_level_in_mid_gap_eV": 3.7, "growth_for_these_energies": {"favours_the_defect": "most", "chemical_potentials_from_elements_at_0_K_eV": {"O": -1.64}, "in_equilibrium_with": ["the phases into which the crystal would decompose, in its place", "elemental Cu", "solid La₄CuO₇ from Alexandria"]}, "opposite_growth": {"chemical_potentials_from_elements_at_0_K_eV": {"O": -1.54}, "in_equilibrium_with": ["the phases into which the crystal would decompose, in its place", "solid La₂CuO₄ from the Materials Project", "solid CuO from the Materials Project"], "adds_to_formation_energy_eV": 0.1}, "unpaired_electrons": {"+2": 0, "+1": 1, "0": 0}, "capture_of_a_carrier": {"charge_before": 1, "captures": "electron", "zero_phonon_line_eV": 1.96, "relaxation_energy_eV": 0.79, "mean_phonon_energy_meV": 29, "huang_rhys_factor": null, "classical_barrier_to_nonradiative_capture_eV": 0.44, "emission_peak_if_radiative_eV": 1.17, "emission_width_at_300_K_eV": 0.5}}, "ground_state": {"method": "r²SCAN", "program": "our DFT code", "energy_above_hull_meV_per_atom": 19, "magnetic_order": "none"}, "notes_on_the_results": {"notes": ["Aligned by the mean electrostatic potential, HSE06's valence-band top lies 0.89 eV below r²SCAN's, and its conduction-band bottom 0.22 eV above r²SCAN's, whose gap is 2.75 eV with the supercell's settings. Unless it is said below, a deep level stays put while those edges move, so its depth changes by that edge's shift.", "At a charge of +2, one Cu atom nearby moves 1.4 Å, and then has 1 O at 1.86 Å. At a charge of +1, with one unpaired electron and 36% of the atoms' spin on one Cu, its nearest Cu (at first 1.79 Å away) moves about 0.25 Å outwards. At a charge of 0, its nearest Cu (at first 1.79 Å away) moves about 0.25 Å inwards.", "These energies put the crystal 19 meV per atom above its competing phases of other formulas, which is within the functional's error, so it is taken as level with them, which narrows the chemical potentials' range or fixes them.", "At a charge of +1 the defect can capture an electron from the conduction-band bottom, which frees 1.96 eV. The atoms then move, by 9.1 amu^½ Å in mass-weighted distance, and give 0.79 eV to phonons, so the emission peaks at 1.17 eV. Of that relaxation, 0.24 eV is the correction for the cell's size, mostly for the ions' polarisation beyond it. The motion and its forces are only those within the cell. By the forces that set off that motion, the phonons' mean energy is 29 meV, and so the Huang–Rhys factor is 27. That makes the band 0.36 eV wide at half its height in the cold, and 0.50 eV at 300 K. The two states' parabolas cross 0.44 eV up, which is the classical barrier to capture without light. Any error in HSE06's gap passes into these energies. Stiff modes rule the phonons' mean energy, and far softer ones the atoms' motion, so that Huang–Rhys factor can't be trusted. In our tests in GaN, this method's emission peaks were 0.15 to 0.9 eV too low.", "Much of the conduction-band bottom lies on La, whose 4f levels r²SCAN misplaces, so the defect's levels are less sure than usual. No run was made at a negative charge, since the search stops where PBEsol shows no level of the defect's own for more electrons, so such a state isn't ruled out.", "Only the nearest neighbours are listed, so longer bonds may be left out. HSE06 often makes so wide a gap too narrow, by a few tenths of an eV or, in the widest, by over 2 eV, so levels may lie further from one edge or both than is given, and one just inside the true gap may be missed. The edges' error also passes into the formation energies of charged states, and of those with a shallow or localised carrier."]}, "run_times": {"this_property": ["Our DFT code, r²SCAN single point (4 atoms, 196 k-points): 6 s on 4 vCPUs (AMD EPYC).", "Our DFT code, HSE06 single point with band energies (4 atoms, 196 k-points, bands at 1 k-point): 17 s on 16 vCPUs (AMD EPYC).", "Our DFT code, r²SCAN single point with band energies (4 atoms, 256 k-points, bands at 4 k-points): 6 s on 4 vCPUs (AMD EPYC).", "Our DFT code, r²SCAN DFPT Γ-point phonons, permittivity and Born charges with their ground state (4 atoms, 196 k-points, further k-points of its own for the field's response): 22 s on 4 vCPUs (AMD EPYC).", "pydefect, finite-size charge corrections, 7 runs: 2 s each on 4 vCPUs (AMD EPYC), summing to 14 s.", "Its runs, timed or not, include those on the perfect crystal, and any on an element, but not those behind its hull of competing phases."]}}